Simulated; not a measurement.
{"series": "Cl on the dangling bonds in a stack of nitrided SiO₂ on 4H-SiC(11-20)", "what_changes": "the site", "about": "These values are gathered from the members' own records, and the series may have further members that aren't given here. A pair of members is compared in the methods that have both. The methods disagree on it if two put it in opposite orders, each by more than any stated margin, and it's otherwise too close to tell if one is within that margin. Signs are counted likewise. A percentage is null where the mean size is within the margin. Agreement between methods doesn't show that they're right.", "quantities": [{"quantity": "the binding energy against the free atoms or radicals, in eV, with the Fermi level at mid-gap in 4H-SiC", "methods_and_checks": ["Plane-wave PAW DFT, with waves that fade out about a cutoff of 510 eV and end at 561, the one k-point (¼, ¼, ¼) and 0.01 eV of Gaussian smearing. The meta-GGA r²SCAN and the screened hybrid HSE06 each relaxed all the atoms, at a fixed lattice. The learned potential PET-MAD proposed the forms. Each defect is in its lowest held charge, and a group such as OH is whole unless a note says otherwise. A layer's band edges are calculated apart, in the same functional on a k-mesh, and lined up by the potential at its inner atoms. They are the bulk material's, and lack a thin layer's confinement, though a monolayer's are those of the lone sheet. A crystal's have r²SCAN's shift from spin–orbit coupling, which nothing else has, and a glass's lie in the tails of its bands. Against 10 measured activation energies of H₂'s reaction with dangling bonds and of the H's loss, with zero-point terms, HSE06 was 0.35 eV off on average (16% of their size). That missed our marks, but beat predicting no change between like cases. The others' mean misses were: HISS 0.36 eV (17%), r²SCAN 0.39 eV (18%). At the Si and Ge of a channel, its barriers counted from H₂ in the gas were on average 0.33 eV too low (21%), and its energies to free an H atom 0.48 eV too high (18%). Some of the measured barriers count from H₂ dissolved in the oxide, which could move that first error by 0.1 eV (6%) either way. Those are all in Si, SiGe, SiC or SiO₂, and no other material's, passivant's or step's energy was checked. r²SCAN's anharmonic X–H stretches were on average 2.6% from 12 measured ones, some of them on free surfaces. That failed our check, as it did no better between like cases than predicting no change. Against 10 measured levels of dangling bonds at Si and SiC under SiO₂, HSE06 was 0.58 eV off on average (28% of the gap). That failed our check, as it did no better between like cases than predicting no change. On Si its +1/0 levels were on average 0.31 eV too low (28%), and its 0/−1 levels 0.13 eV too high (12%). On SiC those of a C adatom over a second-layer C, which may not be the measured centre, were 2.01 eV too high (62%). On the hollow site, which was tried afterwards, its +1/0 level was 0.43 eV too low (13%), and its 0/−1 level 0.92 eV too high (28%). Against 46 measured levels of main-group defects in bulk crystals, placed in the middle of such stacks' channels, HSE06 gave a value for 43, and was 0.13 eV off on average (7% of the gap). That missed our marks, but beat predicting no change between like cases. Against 24 measured levels of transition metals placed likewise, HSE06 was 0.18 eV off on average (13% of the gap). That passed our check. Against 9 measured levels in insulators, which are less surely assigned, HSE06 gave a value for 7, and was 0.54 eV off on average (8% of the insulator's calculated gap), mostly too low. That missed our marks, but beat predicting no change between like cases. Against 36 measured valence offsets at insulators, HSE06 was 0.73 eV off on average (36% of their size), mostly too low. That missed our marks, but beat predicting no change between like cases. HSE06's isotropic hyperfine couplings were a median of 22% from 9 measured ones. That missed our marks, but beat predicting no change between like cases."], "members": [{"member": "a dangling bond on Si, backed by two C and one N, at H162, 0.7 Å into the 4H-SiC from interface 1, 4H-SiC(11-20) under nitrided SiO₂", "note": "The stack was built round an H atom at this site, so a larger passivant may have less room than one that was there as the insulator grew. With the passivant: In HSE06 these atoms have left their sites in the clean stack, by up to 4.1 Å: in charge 0, Si183, O228, O235 and O244. The energies and levels of such a charge include that rearrangement.", "HSE06": 4.54, "HISS": 4.85, "r²SCAN": 4.66}, {"member": "a dangling bond on Si, backed by two C and one N, at H164, 0.7 Å into the 4H-SiC from interface 2, 4H-SiC(11-20) under nitrided SiO₂", "note": "The stack was built round an H atom at this site, so a larger passivant may have less room than one that was there as the insulator grew.", "HSE06": 3.86, "HISS": 3.97, "r²SCAN": 4.04}], "agreement": {"margin": 0.05, "all methods": {"on_each_member's_sign": {"agree": 2, "disagree": 0}, "on_each_pair's_order": {"agree": 1, "disagree": 0}}, "HISS against HSE06": {"on_each_member's_sign": {"agree": 2, "disagree": 0}, "on_each_pair's_order": {"agree": 1, "disagree": 0}, "mean_difference": 0.21, "mean_absolute_difference_as_percent_of_the_mean_size": 5.0, "mean_absolute_difference_in_changes_between_members_as_percent_of_their_mean_size": 29.4}, "r²SCAN against HSE06": {"on_each_member's_sign": {"agree": 2, "disagree": 0}, "on_each_pair's_order": {"agree": 1, "disagree": 0}, "mean_difference": 0.15, "mean_absolute_difference_as_percent_of_the_mean_size": 3.6, "mean_absolute_difference_in_changes_between_members_as_percent_of_their_mean_size": 8.8}}}, {"quantity": "the energy that passivation takes up, in eV, with atoms exchanged with their elements and the Fermi level at mid-gap in 4H-SiC", "methods_and_checks": ["Plane-wave PAW DFT, with waves that fade out about a cutoff of 510 eV and end at 561, the one k-point (¼, ¼, ¼) and 0.01 eV of Gaussian smearing. The meta-GGA r²SCAN and the screened hybrid HSE06 each relaxed all the atoms, at a fixed lattice. The learned potential PET-MAD proposed the forms. Each defect is in its lowest held charge, and a group such as OH is whole unless a note says otherwise. A layer's band edges are calculated apart, in the same functional on a k-mesh, and lined up by the potential at its inner atoms. They are the bulk material's, and lack a thin layer's confinement, though a monolayer's are those of the lone sheet. A crystal's have r²SCAN's shift from spin–orbit coupling, which nothing else has, and a glass's lie in the tails of its bands. Against 10 measured activation energies of H₂'s reaction with dangling bonds and of the H's loss, with zero-point terms, HSE06 was 0.35 eV off on average (16% of their size). That missed our marks, but beat predicting no change between like cases. The others' mean misses were: HISS 0.36 eV (17%), r²SCAN 0.39 eV (18%). At the Si and Ge of a channel, its barriers counted from H₂ in the gas were on average 0.33 eV too low (21%), and its energies to free an H atom 0.48 eV too high (18%). Some of the measured barriers count from H₂ dissolved in the oxide, which could move that first error by 0.1 eV (6%) either way. Those are all in Si, SiGe, SiC or SiO₂, and no other material's, passivant's or step's energy was checked. r²SCAN's anharmonic X–H stretches were on average 2.6% from 12 measured ones, some of them on free surfaces. That failed our check, as it did no better between like cases than predicting no change. Against 10 measured levels of dangling bonds at Si and SiC under SiO₂, HSE06 was 0.58 eV off on average (28% of the gap). That failed our check, as it did no better between like cases than predicting no change. On Si its +1/0 levels were on average 0.31 eV too low (28%), and its 0/−1 levels 0.13 eV too high (12%). On SiC those of a C adatom over a second-layer C, which may not be the measured centre, were 2.01 eV too high (62%). On the hollow site, which was tried afterwards, its +1/0 level was 0.43 eV too low (13%), and its 0/−1 level 0.92 eV too high (28%). Against 46 measured levels of main-group defects in bulk crystals, placed in the middle of such stacks' channels, HSE06 gave a value for 43, and was 0.13 eV off on average (7% of the gap). That missed our marks, but beat predicting no change between like cases. Against 24 measured levels of transition metals placed likewise, HSE06 was 0.18 eV off on average (13% of the gap). That passed our check. Against 9 measured levels in insulators, which are less surely assigned, HSE06 gave a value for 7, and was 0.54 eV off on average (8% of the insulator's calculated gap), mostly too low. That missed our marks, but beat predicting no change between like cases. Against 36 measured valence offsets at insulators, HSE06 was 0.73 eV off on average (36% of their size), mostly too low. That missed our marks, but beat predicting no change between like cases. HSE06's isotropic hyperfine couplings were a median of 22% from 9 measured ones. That missed our marks, but beat predicting no change between like cases."], "members": [{"member": "a dangling bond on Si, backed by two C and one N, at H162, 0.7 Å into the 4H-SiC from interface 1, 4H-SiC(11-20) under nitrided SiO₂", "note": "The stack was built round an H atom at this site, so a larger passivant may have less room than one that was there as the insulator grew. With the passivant: In HSE06 these atoms have left their sites in the clean stack, by up to 4.1 Å: in charge 0, Si183, O228, O235 and O244. The energies and levels of such a charge include that rearrangement.", "HSE06": -3.23, "HISS": -3.65, "r²SCAN": -3.37}, {"member": "a dangling bond on Si, backed by two C and one N, at H164, 0.7 Å into the 4H-SiC from interface 2, 4H-SiC(11-20) under nitrided SiO₂", "note": "The stack was built round an H atom at this site, so a larger passivant may have less room than one that was there as the insulator grew.", "HSE06": -2.56, "HISS": -2.77, "r²SCAN": -2.74}], "agreement": {"margin": 0.05, "all methods": {"on_each_member's_sign": {"agree": 2, "disagree": 0}, "on_each_pair's_order": {"agree": 1, "disagree": 0}}, "HISS against HSE06": {"on_each_member's_sign": {"agree": 2, "disagree": 0}, "on_each_pair's_order": {"agree": 1, "disagree": 0}, "mean_difference": -0.315, "mean_absolute_difference_as_percent_of_the_mean_size": 10.9, "mean_absolute_difference_in_changes_between_members_as_percent_of_their_mean_size": 31.3}, "r²SCAN against HSE06": {"on_each_member's_sign": {"agree": 2, "disagree": 0}, "on_each_pair's_order": {"agree": 1, "disagree": 0}, "mean_difference": -0.16, "mean_absolute_difference_as_percent_of_the_mean_size": 5.5, "mean_absolute_difference_in_changes_between_members_as_percent_of_their_mean_size": 6.0}}}]}